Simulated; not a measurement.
{"formula": "Y4Mg3Ru2", "space_group": "P2/m", "property": "plasma frequency and Fermi velocity", "method": {"name": "r²SCAN", "program": "The DFT code and BoltzTraP2 26.3.1", "known_error": "In our tests on 28 metals, its plasma frequencies missed the measured ones by 13% in the median and were mostly too high, most of all in the magnets Fe and FeSn, at 1.7 and 2.6 times the measured."}, "notes": ["BoltzTraP2 interpolated the bands from 1862 irreducible k-points. The sums over the Fermi surface are at 300 K, without spin–orbit coupling. The plasma frequency is Drude's, unscreened. All electrons are taken to have one mean free path λ, which isn't calculated. Correlations that make electrons heavier are left out."], "values": {"plasma_frequency_eV": 2.74, "rms_fermi_velocity_1e5_m_per_s": 3.31, "resistivity_times_mean_free_path_1e-16_ohm_m2": 23.3, "lowest_plasma_frequency_eV": 2.43, "highest_plasma_frequency_eV": 3.0, "resistivity_times_mean_free_path_along_best_axis_1e-16_ohm_m2": 20.5, "resistivity_times_mean_free_path_along_worst_axis_1e-16_ohm_m2": 28.2}, "structure": {"cell": {"a": 7.357, "b": 3.991, "c": 8.156, "beta": 109.68}, "sites": [["Y", "2m", 0.091, 0, 0.7331], ["Y", "2m", 0.402, 0, 0.1866], ["Mg", "1b", 0, 0.5, 0], ["Mg", "2n", 0.2875, 0.5, 0.5085], ["Ru", "2n", 0.3487, 0.5, 0.8749]], "relaxed_in": "r²SCAN", "starting_structure": "a calculated one, made by putting other elements into a structure from the Materials Project or the Crystallography Open Database and relaxing it with the learned potential PET-OMat"}, "ground_state": {"method": "r²SCAN", "program": "dft", "energy_above_hull_meV_per_atom": 58, "magnetic_order": "none"}, "notes_on_the_results": {"notes": ["The plasma frequency is 3.00 eV at 8° from [10−1], 2.77 along b and 2.43 at 2° from [101], with a root mean square of 2.74. On their own k-mesh, these sums have 0.66 states per eV and atom at the Fermi level.", "The resistivity times λ is 20.5 × 10⁻¹⁶ Ω m² at 7° from [10−1], 22.4 along b and 28.2 along [101], with a harmonic mean of 23.3."]}, "run_times": {"this_property": ["r²SCAN single point with band energies, 8 runs (9 atoms, 192 k-points): from 9 s (bands at 100 k-points) to 26 s (bands at 931 k-points) on 16 vCPUs (AMD EPYC), summing to 2.5 min.", "BoltzTraP2, band interpolation and Boltzmann transport, 4 runs (9 atoms): from 2 s (7 bands, 100 irreducible k-points) to 14 s (8 bands, 1,862 irreducible k-points) on 4 vCPUs (Intel Xeon), summing to 22 s.", "Together these used 41 vCPU-minutes."]}}